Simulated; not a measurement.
{"formula": "C16H22N2O20P4Zn3", "space_group": "P-1", "property": "band gap", "method": {"name": "HSE06, without phonons or spin–orbit coupling, but for the values that name the coupling", "program": "dft", "known_error": "In our tests on crystals other than halides to which it gave 4 to 6 eV, HSE06 missed 14 measured band gaps by 0.4 eV on average, nearly always too narrow, and 28 edges of absorption by as much, either way."}, "notes": ["Coordinates of k are in the reciprocal axes of the conventional cell."], "values": {"band_gap_eV": 4.31, "gap_type": "direct", "valence_top_at": "zone-boundary point k = (0, 0.5, 0)", "conduction_bottom_at": "zone-boundary point k = (0, 0.5, 0)", "least_direct_gap_eV": 4.31, "band_gap_with_spin_orbit_eV": 4.31}, "structure": {"cell": {"a": 8.847, "b": 8.827, "c": 9.863, "alpha": 101.36, "beta": 109.01, "gamma": 109.37}, "sites": [["N", "2i", 0.4509, 0.6765, 0.0027], ["H", "2i", 0.0153, 0.6609, 0.072], ["H", "2i", 0.0467, 0.5349, 0.6328], ["H", "2i", 0.0873, 0.8101, 0.8552], ["H", "2i", 0.0993, 0.8531, 0.515], ["H", "2i", 0.1143, 0.2956, 0.223], ["H", "2i", 0.1277, 0.5958, 0.2171], ["H", "2i", 0.2999, 0.5056, 0.0743], ["H", "2i", 0.3378, 0.7582, 0.6779], ["H", "2i", 0.4003, 0.156, 0.0733], ["H", "2i", 0.4402, 0.2829, 0.8947], ["H", "2i", 0.4859, 0.881, 0.3869], ["Zn", "1a", 0, 0, 0], ["Zn", "2i", 0.2589, 0.2418, 0.5279], ["C", "2i", 0.0233, 0.6386, 0.1786], ["C", "2i", 0.0834, 0.8096, 0.3029], ["C", "2i", 0.1482, 0.4975, 0.8465], ["C", "2i", 0.1634, 0.5739, 0.737], ["C", "2i", 0.2974, 0.5539, 0.9811], ["C", "2i", 0.3243, 0.699, 0.7623], ["C", "2i", 0.4264, 0.4865, 0.4235], ["C", "2i", 0.4692, 0.7494, 0.8985], ["P", "2i", 0.086, 0.1053, 0.7357], ["P", "2i", 0.2823, 0.9676, 0.3015], ["O", "2i", 0.0028, 0.0777, 0.3779], ["O", "2i", 0.0131, 0.2348, 0.1217], ["O", "2i", 0.129, 0.7835, 0.4462], ["O", "2i", 0.1501, 0.1172, 0.9012], ["O", "2i", 0.2305, 0.0255, 0.1676], ["O", "2i", 0.2432, 0.2212, 0.7135], ["O", "2i", 0.2696, 0.3954, 0.4017], ["O", "2i", 0.379, 0.1098, 0.4576], ["O", "2i", 0.4041, 0.8765, 0.2862], ["O", "2i", 0.4706, 0.5541, 0.3354]], "relaxed_in": "r²SCAN+rVV10", "starting_structure": "a measured one from the Crystallography Open Database"}, "ground_state": {"method": "r²SCAN+rVV10", "program": "dft", "energy_above_hull_meV_per_atom": 178, "band_gap_eV": 3.19, "magnetic_order": "none"}, "notes_on_the_results": {"notes": ["Spin–orbit coupling doesn't change the gap in r²SCAN on this structure, and so is taken not to change HSE06's."]}, "run_times": {"this_property": ["HSE06 single point with band energies (67 atoms, 12 k-points, bands at 6 k-points): 28 s on 32 vCPUs (AMD EPYC).", "r²SCAN single point, 2 runs (67 atoms): 10 s (18 k-points) and 30 s (72 k-points) on 16 vCPUs (AMD EPYC).", "r²SCAN single point with band energies, 2 runs (67 atoms, 18 k-points): 17 s (bands at 7 k-points) and 35 s (bands at 76 k-points) on 16 vCPUs (AMD EPYC).", "r²SCAN+SOC single point with band energies (67 atoms, 18 k-points, with a search for the band edges over many further k-points): 40 s on 16 vCPUs (AMD EPYC).", "Together these used 50 vCPU-minutes.", "Of these, the runs added for a study of the band edges with spin–orbit coupling (methods run: r²SCAN, r²SCAN+SOC) used 35 vCPU-minutes.", "A calculation may also rest on runs that weren't added for it."]}}